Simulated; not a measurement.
{"formula": "Mg2FeNbO6", "space_group": "R3", "property": "altermagnetism and spin splitting", "method": {"name": "r²SCAN+U (U = 2.5 eV on Fe)", "program": "dft", "known_error": "Its classing of a given order agreed with a second analysis for all 137 antiferromagnets in our tests, so it is as sure as the calculated order and structure."}, "notes": ["The remaining notes are on the crystal's structure and ground state.", "In our tests on oxides, the gap in r²SCAN with a U missed measured ones by 0.5 eV on average, and was about as often too wide as too narrow.", "r²SCAN+U can choose the wrong magnetic order, or give one to a crystal that really has none."], "structure": {"cell": {"a": 5.14, "c": 13.893}, "sites": [["Mg", "3a", 0, 0, 0], ["Mg", "3a", 0, 0, 0.4965], ["Fe", "3a", 0, 0, 0.7126], ["Nb", "3a", 0, 0, 0.2086], ["O", "9b", 0.0366, 0.3481, 0.2705], ["O", "9b", 0.0411, 0.6827, 0.7724]], "relaxed_in": "r²SCAN+U (U = 2.5 eV on Fe)", "starting_structure": "a calculated one from the Alexandria database"}, "values": {"is_altermagnet": false, "largest_spin_moment_within_a_sphere_μB": 3.92}, "ground_state": {"method": "r²SCAN+U", "program": "dft", "energy_above_hull_meV_per_atom": 33, "magnetic_order": "antiferromagnetic"}, "notes_on_the_results": {"notes": ["In the calculated order, spins are parallel out to 5.14 Å, and opposed in all of the Fe–Fe pairs at 5.50 Å and in all at 7.53 Å. The real crystal's pattern can be another.", "It isn't an altermagnet, since a translation takes one spin's atoms to the other's, which makes the two spins' bands the same at every k-point. None of the orders that were searched is one."]}}